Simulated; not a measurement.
{"formula": "Mg2Pd3Cu", "space_group": "P4/mmm", "property": "orbital make-up of the electronic states", "method": {"name": "r²SCAN, with Löwdin's projections of the states", "program": "our DFT code", "known_error": "In our tests on 61 crystals, our DFT code and VASP agreed within 0.05 eV on a centre and 1 point on a share nine times in ten, but another choice of orbitals often changes a share by 10 to 60% of itself, and typically moves a centre by 0.1 eV, or by 0.3 for an early metal's d and 0.7 for a metal's p."}, "notes": ["Our DFT code projects the states on free atoms' orbitals, made orthogonal by Löwdin's method, and our own script averages over energy, so counts and shares are approximate.", "A shell's centre is the mean energy of the middle 80% of its filled states, over all its element's atoms, and its marks are the means around their 10% and 90% points. Its count includes its share of the bonds, so a formally empty shell has one too.", "Energies are from the Fermi level, and states are counted down to −12 eV. A shell may have gaps between its marks, so its centre is a mean and needn't be a level. Weight in a distant band can pull a mark far out, and the centre too.", "Densities of states are of both spins, and are converged to about 5%, except beside narrow peaks and in dips. Those at the Fermi level are averaged over about 0.1 eV, so beside a steep edge they take in its tail."], "caution": "Some of these results are doubtful; see the notes after them.", "structure": {"cell": {"a": 3.125, "c": 9.064}, "sites": [["Mg", "2g", 0, 0, 0.1768], ["Pd", "1c", 0.5, 0.5, 0], ["Pd", "2h", 0.5, 0.5, 0.3448], ["Cu", "1b", 0, 0, 0.5]], "relaxed_in": "r²SCAN", "starting_structure": "a calculated one from the Alexandria database"}, "values": {"filled_shells": {"Pd 4d": {"electrons_per_atom": 9.6, "centre_eV": -3.18, "lower_mark_eV": -4.6, "upper_mark_eV": -1.6}, "Cu 3d": {"electrons_per_atom": 9.8, "centre_eV": -2.2, "lower_mark_eV": -4.0, "upper_mark_eV": -1.2}}, "states_at_the_fermi_level_per_eV_per_atom": 0.29, "mean_states_per_eV_per_atom_in_ranges_from_the_fermi_level": {"−1.5 to 0 eV": 0.69, "−0.3 to 0 eV": 0.24, "0 to 0.3 eV": 0.28, "0 to 1.5 eV": 0.31}, "shares_at_the_fermi_level_percent": {"Pd 4d": 28, "Cu 3d": 6, "the rest": 65}, "states_at_the_fermi_level_per_eV_per_atom_of_its_element": {"Pd 4d": 0.16, "Cu 3d": 0.11}}, "ground_state": {"method": "r²SCAN", "program": "our DFT code", "energy_above_hull_meV_per_atom": 13, "magnetic_order": "none"}, "notes_on_the_results": {"notes": ["Within 1.5 eV of the Fermi level the density of states, per eV and atom and averaged over about 0.1 eV, is highest (1.80) at the lower end of that range. Within 1.5 eV of the Fermi level it is lowest (0.21) at −0.35 eV.", "The rest of the states lies in shells that aren't named, such as most elements' outer s, or in no orbital, as between the atoms. At the Fermi level it is so large that the named shells are a poor description. Most metals' empty p shells aren't projected on, so their neighbours' counts and shares take in part of that weight.", "The remaining notes are on the crystal's structure and ground state.", "The crystal lies 13 meV per atom above another structure of this formula, one from Alexandria in space group P-3m1."]}, "run_times": {"this_property": ["Our DFT code, r²SCAN single point with density of states (6 atoms, 484 k-points, 3,528-point k-mesh for the density of states): 26 s on 4 vCPUs (AMD EPYC)."]}}